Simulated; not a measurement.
{"formula": "La8CoNi2Ir", "space_group": "P2/m", "property": "Bader charges", "method": {"name": "r²SCAN, with Bader's analysis of the density", "program": "our DFT code", "known_error": "In our tests on over 100 crystals, our DFT code's and VASP's mean charges of an element differed by 0.01 e in the median, and by about 0.3 e at most, in perchlorates, where our DFT code's match a calculation with all the electrons."}, "notes": ["Sites are numbered by element in the order of the structure's list, and are given only where an element's atoms differ by 0.05 e or more.", "A Bader charge is not an oxidation state: in a salt it's usually smaller, and in an alloy it also counts how the atoms share the space.", "Our own script averages the atoms' charges, and gives any maximum of the density on a bond between two like atoms of a non-metal or metalloid to those atoms.", "Electrons between the atoms, as in an electride, count as an atom's unless the density has a maximum there.", "The values leave out spin–orbit coupling.", "The remaining notes are on the crystal's structure and ground state.", "r²SCAN puts the magnetic metals Cr, Fe and Co too low in energy beside many of their compounds, so one that has been made can seem unstable, most of all where that element is among its competing phases."], "structure": {"cell": {"a": 6.419, "b": 8.492, "c": 6.816, "beta": 92.28}, "sites": [["La", "2m", 0.3749, 0, 0.2613], ["La", "2n", 0.3821, 0.5, 0.2603], ["La", "4o", 0.1309, 0.2399, 0.7747], ["Co", "1a", 0, 0, 0], ["Ni", "2l", 0.5, 0.25, 0.5], ["Ir", "1b", 0, 0.5, 0]], "relaxed_in": "r²SCAN", "starting_structure": "a calculated one from the Alexandria database"}, "values": {"mean_charges_e": {"La": 0.95, "Co": -1.79, "Ni": -1.78, "Ir": -2.29}, "charges_of_unlike_sites_e": {"La1": 0.87, "La2": 1.0, "La3": 0.97}, "mean_basin_volumes_Å3": {"La": 30.4, "Co": 28.0, "Ni": 31.0, "Ir": 37.9}}, "ground_state": {"method": "r²SCAN", "program": "our DFT code", "energy_above_hull_meV_per_atom": 66, "magnetic_order": "none"}, "run_times": {"this_property": ["Our DFT code, r²SCAN single point with Bader charges (12 atoms, 240 k-points): 31 s on 16 vCPUs (AMD EPYC)."]}}